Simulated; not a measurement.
{"formula": "LaCoSi3", "space_group": "I4mm", "property": "plasma frequency and Fermi velocity", "method": {"name": "r²SCAN", "program": "The DFT code and BoltzTraP2 26.3.1", "known_error": "In our tests on 28 metals, its plasma frequencies missed the measured ones by 13% in the median and were mostly too high, most of all in the magnets Fe and FeSn, at 1.7 and 2.6 times the measured."}, "notes": ["BoltzTraP2 interpolated the bands from 264 irreducible k-points. The sums over the Fermi surface are at 300 K, without spin–orbit coupling. The plasma frequency is Drude's, unscreened. All electrons are taken to have one mean free path λ, which isn't calculated. Correlations that make electrons heavier are left out."], "values": {"plasma_frequency_eV": 3.83, "rms_fermi_velocity_1e5_m_per_s": 5.03, "resistivity_times_mean_free_path_1e-16_ohm_m2": 17.9, "lowest_plasma_frequency_eV": 3.5, "highest_plasma_frequency_eV": 3.98, "resistivity_times_mean_free_path_along_best_axis_1e-16_ohm_m2": 17.4, "resistivity_times_mean_free_path_along_worst_axis_1e-16_ohm_m2": 18.9}, "structure": {"cell": {"a": 4.167, "c": 9.641}, "sites": [["La", "2a", 0, 0, 0], ["Co", "2a", 0, 0, 0.3428], ["Si", "2a", 0, 0, 0.5795], ["Si", "4b", 0, 0.5, 0.2434]], "relaxed_in": "r²SCAN", "starting_structure": "a calculated one from the Materials Project"}, "ground_state": {"method": "r²SCAN", "program": "dft", "energy_above_hull_meV_per_atom": 0, "magnetic_order": "none"}, "notes_on_the_results": {"notes": ["The plasma frequency is 3.98 eV in the ab plane and 3.50 along c, with a root mean square of 3.83.", "The resistivity times λ is 17.4 × 10⁻¹⁶ Ω m² in the ab plane and 18.9 along c, with a harmonic mean of 17.9."]}, "run_times": {"this_property": ["r²SCAN single point with band energies, 3 runs (5 atoms, 512 k-points): from 8 s (bands at 89 k-points) to 22 s (bands at 320 k-points) on 4 vCPUs, summing to 49 s.", "BoltzTraP2, band interpolation and Boltzmann transport, 2 runs (5 atoms, 3 bands): 5 s (89 irreducible k-points) and 5 s (264 irreducible k-points) on 4 vCPUs (AMD EPYC).", "Together these used 3.9 vCPU-minutes."]}}